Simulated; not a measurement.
{"formula": "Zn2OSe", "space_group": "I-42d", "property": "surface energy and band edges", "of": {"face": "(1 0 2)", "termination": "Zn, with Zn2O2Se2 at 0.27 Å beneath it as cut"}, "method": {"name": "r²SCAN on a slab, with HSE06 for the band edges that are marked so", "program": "dft", "known_error": "In our tests on ten faces, ionisation energies were on average 0.4 eV off in HSE06 and 0.8 in r²SCAN, and up to 1.1 and 1.7 too low (MgO), and seven faces' affinities 0.3 and 0.4 eV off on average, and up to 0.9 and 1.2; the surface energy is untested."}, "notes": ["The cut breaks 5.5 Zn–O (2.01 Å) and 5.5 Zn–Se (2.44 Å) bonds per nm², for the two new faces together.", "The slab is bare and stoichiometric. A learned potential (PET-OMat) chose its cut and starting positions, from which r²SCAN relaxed it, with its middle held. A reconstruction may have been missed.", "The remaining notes are on the crystal's structure and ground state.", "The gap of an oxide of Zn, Cd, In or tetravalent Sn in r²SCAN is often half the real one."], "values": {"surface_energy_J_per_m2": 0.55, "ionisation_energy_eV": 5.92, "electron_affinity_eV": 4.77, "ionisation_energy_hse06_eV": 6.32, "electron_affinity_hse06_eV": 4.49, "gap_at_face_eV": 1.15, "tensile_surface_stress_averaged_over_directions_N_per_m": 0.0, "outer_atoms_move_out_from_slab_middle_A": {"Zn": -0.43}}, "structure": {"cell": {"a": 5.092, "c": 10.129}, "sites": [["Zn", "8d", 0.176, 0.25, 0.125], ["O", "4a", 0, 0, 0], ["Se", "4b", 0, 0, 0.5]], "relaxed_in": "r²SCAN", "starting_structure": "a calculated one from the Alexandria database", "slab": {"atoms": 72, "thickness_A": 16.2, "surface_cell": {"a": 5.09, "b": 14.36, "gamma": 90.0}}}, "ground_state": {"method": "r²SCAN", "program": "dft", "energy_above_hull_meV_per_atom": 102, "magnetic_order": "none"}, "run_times": {"this_property": ["The learned potential PET-OMat, first guess at the structure, which DFT may not use (8 atoms): 7 s on 4 vCPUs (AMD EPYC).", "The learned potential PET-OMat, screening and relaxations of candidate slabs, 3 runs (at most 128 atoms): from 39 s (1 face) to 7.2 min (13 faces) on 16 vCPUs (AMD EPYC), summing to 9.0 min.", "r²SCAN relaxation in a fixed cell, 6 runs (cell with vacuum): from 14 s (24 atoms, 9 k-points, 4 steps) to 59 s (80 atoms, 8 k-points, 6 steps) on 16 vCPUs (AMD EPYC), summing to 3.3 min.", "r²SCAN single point, 6 runs (cell with vacuum): from 15 s (48 atoms, 6 k-points) to 39 s (80 atoms, 8 k-points) on 16 vCPUs (AMD EPYC), summing to 2.4 min.", "r²SCAN single point, 6 runs: from 10 s (8 atoms, 112 k-points) to 41 s (24 atoms, 16 k-points, cell with vacuum) on 4 vCPUs (AMD EPYC), summing to 2.2 min.", "r²SCAN single point with band energies, 3 runs (cell with vacuum): from 40 s (40 atoms, 16 k-points, bands at 20 k-points) to 2.2 min (80 atoms, 8 k-points, bands at 18 k-points) on 16 vCPUs (AMD EPYC), summing to 4.2 min.", "r²SCAN single point with band energies, 2 runs (8 atoms, bands at 1 k-point): 6 s (75 k-points) and 8 s (147 k-points) on 4 vCPUs (AMD EPYC).", "HSE06 single point, 4 runs: from 15 s (8 atoms, 147 k-points) to 2.4 min (48 atoms, 6 k-points, cell with vacuum) on 16 vCPUs (AMD EPYC), summing to 4.1 min.", "Together these used 6.3 vCPU-hours.", "These runs were for 3 cuts of its faces together."]}}